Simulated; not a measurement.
{"formula": "K2Mg2Be3F12", "space_group": "P2_13", "property": "band gap under pressure", "method": {"name": "r²SCAN, from cells of slightly less and more volume with the shape and atoms relaxed, at 0 K", "program": "dft", "known_error": "In our tests of r²SCAN on nine mostly stiff crystals without moments, the gap's dE/d ln V was on average 1.0 eV from the measured one and its dE/dP 7 meV per GPa, though a soft crystal's error per GPa can be many times that."}, "notes": ["The remaining notes are on the crystal's structure and ground state.", "The gap of a halide in r²SCAN is typically 25 to 35% too narrow, by our tests."], "caution": "Some of these results are doubtful; see the notes after them.", "values": {"gap_slope_with_pressure_meV_per_GPa": 106, "gap_slope_with_log_volume_eV": -4.92, "least_direct_gap_slope_with_log_volume_eV": -5.07, "hydrostatic_bulk_modulus_GPa": 46.6}, "structure": {"cell": {"a": 9.854}, "sites": [["K", "4a", 0.0646, 0.0646, 0.0646], ["K", "4a", 0.2965, 0.2965, 0.2965], ["Mg", "4a", 0.5845, 0.5845, 0.5845], ["Mg", "4a", 0.8523, 0.8523, 0.8523], ["Be", "12b", 0.0406, 0.7288, 0.1267], ["F", "12b", 0.0022, 0.5806, 0.1526], ["F", "12b", 0.0176, 0.809, 0.2595], ["F", "12b", 0.0215, 0.9463, 0.7985], ["F", "12b", 0.0766, 0.1886, 0.7397]], "relaxed_in": "r²SCAN", "starting_structure": "a measured one from the Crystallography Open Database"}, "ground_state": {"method": "r²SCAN", "program": "dft", "energy_above_hull_meV_per_atom": 1, "band_gap_eV": 8.08, "magnetic_order": "none"}, "notes_on_the_results": {"notes": ["With 2% less and more volume (steps of 0.02 in ln V), and the shape and atoms relaxed, the pressure changes by +0.96 and −0.90 GPa, which is a bulk modulus of 46.6 GPa.", "The r²SCAN gap changes by +98 meV when squeezed and by −99 meV when stretched, so dE/d ln V is −4.92 eV and dE/dP is 105.6 meV per GPa.", "The least direct gap changes by +101 meV when squeezed and by −102 meV when stretched, so its dE/d ln V is −5.07 eV and its dE/dP is 108.8 meV per GPa.", "Its elastic constants didn't settle whether the structure is mechanically stable, and these results are for it with its symmetry kept."]}, "run_times": {"this_property": ["r²SCAN relaxation in a fixed cell, 3 runs (76 atoms, 54 k-points): from 33 s (3 steps) to 58 s (5 steps) on 16 vCPUs (AMD EPYC), summing to 2.5 min.", "r²SCAN single point with band energies, 3 runs (76 atoms, 3×3×3 k-mesh, bands at 26 k-points): 64 to 75 s each on 16 vCPUs (Intel Xeon), summing to 3.4 min.", "Together these used 94 vCPU-minutes."]}}